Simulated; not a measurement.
{"formula": "Al2CrO5", "space_group": "Cmcm", "property": "orbital make-up of the electronic states", "method": {"name": "r²SCAN+U (U = 1 eV on Cr), with Löwdin's projections of the states", "program": "our DFT code", "known_error": "In our tests on eleven compounds of Cr to Ni, VASP's U, which acts on other orbitals than our DFT code's, gave the d states 1 to 9 points more of the valence edge, in one made the lowest empty state another band's, and moved the d states' centre up by up to 0.4 eV and the anion's p down by up to 0.6 in the five where those were compared, while another choice of orbitals often changes a share by 10 to 60% of itself."}, "notes": ["Our DFT code projects the states on free atoms' orbitals, made orthogonal by Löwdin's method, and our own script averages over energy, so counts and shares are approximate.", "A shell's centre is the mean energy of the middle 80% of its filled states, over all its element's atoms, and its marks are the means around their 10% and 90% points. Its count includes its share of the bonds, so a formally empty shell has one too.", "What a shell has below the lowest energy that is counted, as in the 2s bands of N, O and F, is left out, so its count can be short.", "Energies are from the valence-band top, and states are counted down to −12 eV. A shell may have gaps between its marks, so its centre is a mean and needn't be a level. Weight in a distant band can pull a mark far out, and the centre too.", "The U lowers the filled states of the shell that it acts on and raises the empty ones, so these figures depend on its size.", "The shares of the highest filled and the lowest empty state are means over any states that are degenerate with them. Those within 0.3 eV can differ, since a flatter band nearby can outweigh that state.", "The rest of the states lies in shells that aren't named, such as most elements' outer s, or in no orbital, as between the atoms. Most metals' empty p shells aren't projected on, so their neighbours' counts and shares take in part of that weight.", "The remaining notes are on the crystal's structure and ground state.", "In our tests on oxides, the gap in r²SCAN with a U missed measured ones by 0.5 eV on average, and was about as often too wide as too narrow.", "r²SCAN+U can choose the wrong magnetic order, or give one to a crystal that really has none."], "caution": "The crystal's structure or ground state is in some doubt; see the notes after the results.", "values": {"filled_shells": {"Al 3p": {"electrons_per_atom": 0.6, "centre_eV": -4.45, "lower_mark_eV": -6.2, "upper_mark_eV": -2.0}, "Cr 3d": {"electrons_per_atom": 3.9, "centre_eV": -3.24, "lower_mark_eV": -6.0, "upper_mark_eV": -0.4}, "O 2p": {"electrons_per_atom": 5.1, "centre_eV": -3.38, "lower_mark_eV": -6.1, "upper_mark_eV": -1.3}}, "shares_within_0.3_eV_of_the_valence_band_top_percent": {"O 2p": 61, "Cr 3d": 35, "Al 3p": 1, "the rest": 3}, "shares_within_0.3_eV_of_the_conduction_band_bottom_percent": {"Cr 3d": 68, "O 2p": 26, "Al 3p": 1, "the rest": 5}, "shares_of_the_highest_filled_state_percent": {"O 2p": 66, "Cr 3d": 32, "Al 3p": 1, "the rest": 2}, "shares_of_the_lowest_empty_state_percent": {"Cr 3d": 70, "O 2p": 23, "Al 3p": 2, "the rest": 5}}, "structure": {"cell": {"a": 3.562, "b": 9.333, "c": 9.478}, "sites": [["Al", "8f", 0, 0.1403, 0.0596], ["Cr", "4c", 0, 0.816, 0.25], ["O", "4c", 0, 0.2383, 0.25], ["O", "8f", 0, 0.0476, 0.6163], ["O", "8f", 0, 0.3122, 0.5716]], "relaxed_in": "r²SCAN+U (U = 1 eV on Cr)", "starting_structure": "a calculated one from the Alexandria database"}, "ground_state": {"method": "r²SCAN+U", "program": "our DFT code", "energy_above_hull_meV_per_atom": 62, "magnetic_order": "antiferromagnetic"}, "notes_on_the_results": {"notes": ["The remaining notes are on the crystal's structure and ground state.", "Another structure of this formula, one from the Materials Project in space group C2/c, lies 12 meV per atom below the crystal.", "The electrons with a U may settle in several states, and this is the lowest that a search found in this cell."]}, "run_times": {"this_property": ["Our DFT code, r²SCAN+U single point with density of states (32 atoms, 72 k-points, 648-point k-mesh for the density of states, spin-polarised): 64 s on 16 vCPUs (AMD EPYC)."]}}